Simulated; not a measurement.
{"formula": "Co3Ni12Ga", "space_group": "P4/mmm", "property": "band gap", "method": {"name": "HSE06, without phonons or spin–orbit coupling", "program": "dft", "known_error": "In our tests HSE06 closed several narrow gaps, of up to 0.3 eV, and an optical one of 0.75 eV. A zero can also be false where the real crystal has a lower symmetry."}, "notes": ["The remaining notes are on the crystal's structure and ground state.", "r²SCAN puts the magnetic metals Cr, Fe and Co too low in energy beside many of their compounds, so one that has been made can seem unstable, most of all where that element is among its competing phases.", "r²SCAN can give a metal moments that are too large, or that the real one lacks, and can choose the wrong order."], "caution": "The crystal's structure or ground state is in some doubt; see the notes after the results.", "values": {"band_gap_eV": 0.0}, "structure": {"cell": {"a": 3.492, "c": 14.092}, "sites": [["Co", "1a", 0, 0, 0], ["Co", "2g", 0, 0, 0.2485], ["Ni", "1c", 0.5, 0.5, 0], ["Ni", "1d", 0.5, 0.5, 0.5], ["Ni", "2h", 0.5, 0.5, 0.2486], ["Ni", "4i", 0, 0.5, 0.1241], ["Ni", "4i", 0, 0.5, 0.3716], ["Ga", "1b", 0, 0, 0.5]], "relaxed_in": "r²SCAN", "starting_structure": "a calculated one from the Alexandria database"}, "ground_state": {"method": "r²SCAN", "program": "dft", "energy_above_hull_meV_per_atom": 21, "band_gap_eV": 0.0, "magnetic_order": "ferromagnetic", "kind_of_order_is_decided_in_this_method": false}, "notes_on_the_results": {"notes": ["Neither spin has a gap at the Fermi level in HSE06.", "The remaining notes are on the crystal's structure and ground state.", "The magnetic order is undecided, since the lowest states are too close to rank with confidence."]}, "run_times": {"this_property": ["HSE06 single point with band energies (16 atoms, 98 k-points, bands at 13 k-points, spin-polarised): 77 s on 16 vCPUs (AMD EPYC).", "HSE06 single point (16 atoms, 98 k-points, spin-polarised): 43 s on 16 vCPUs (AMD EPYC).", "Together these used 32 vCPU-minutes."]}}